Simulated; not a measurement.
{"formula": "Rh3SnBi2", "space_group": "Cmcm", "property": "Mössbauer parameters", "of": {"nucleus": "119Sn"}, "method": {"name": "r²SCAN", "program": "dft", "known_error": "In our tests its isomer shifts missed 27 measured ones by 0.12 mm/s on average, and its splittings were typically a quarter off, and too large for tin(II)."}, "notes": ["The parameters are for atoms at rest. Velocities are for the γ ray of 23.87 keV. The splitting has the sign of eQVzz, for the excited level's tabulated quadrupole moment Q of −132 mb (Stone, IAEA, INDC(NDS)-0833, 2021).", "The isomer shift is against CaSnO₃ or SnO₂, from the density at the nucleus by a straight line that is fitted to the measured shifts of 27 sites. How well it ranks similar crystals hasn't been tested.", "Spin–orbit coupling is left out, which can move the gradients at and beside Sn and Bi. In our tests it moved some heavy elements' by next to nothing, and Bi's in Bi₂Se₃ by over half."], "values": {"sites": {"Sn": {"isomer_shift_mm_per_s": 1.79, "quadrupole_splitting_mm_per_s": -0.57, "Vzz_1e21_V_per_m2": 6.81, "asymmetry": 0.07, "Vzz_axis": "along c"}}}, "structure": {"cell": {"a": 12.159, "b": 7.063, "c": 5.683}, "sites": [["Rh", "4a", 0, 0, 0], ["Rh", "8e", 0.34, 0, 0], ["Sn", "4c", 0, 0.3303, 0.25], ["Bi", "8g", 0.1673, 0.833, 0.25]], "relaxed_in": "r²SCAN", "starting_structure": "a calculated one from the Alexandria database"}, "ground_state": {"method": "r²SCAN", "program": "dft", "energy_above_hull_meV_per_atom": 8, "magnetic_order": "none"}, "notes_on_the_results": {"notes": ["By Löwdin's projections, Sn's valence shell holds 1.44 s and 2.52 p electrons, of which the p orbital along the axis of Vzz holds 0.80 electrons, and the two across it 0.86 each on average. These counts move charge from anions to cations, so they compare only between sites with like neighbours, and to about 0.03 electron. In our tests an imbalance of under 0.2 electron followed the gradient poorly. In a few test crystals an s electron was worth about +3.6 mm/s of shift, and a p electron −0.4."]}, "run_times": {"this_property": ["r²SCAN single point with electric field gradients (12 atoms, 768 k-points): 29 s on 16 vCPUs (Intel Xeon).", "r²SCAN single point with electric field gradients (12 atoms, 360 k-points): 46 s on 4 vCPUs (Intel Xeon).", "r²SCAN single point (12 atoms, 360 k-points): 57 s on 4 vCPUs (Intel Xeon).", "Together these used 15 vCPU-minutes."]}}